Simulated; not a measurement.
{"step": "Al(CH2CHCH2)I2* → Al(CH2CHCH2)I* + I*", "face": "RhAl(110)", "about": "Part of a network of reactions for the thermal atomic layer deposition of RhAl on itself. The slab was cut from the crystal at rev-vdW-DF2's lattice (a = 2.990 Å), and is 6.4 Å thick, with its lowest 50% of atoms held and Al and Rh outermost. In rev-vdW-DF2 it had the lowest surface energy of 8 endings of 5 low-index faces that aren't polar, each in its smallest cell, at chemical potentials midway between those of the film's equilibria with its two neighbouring solids. In rev-vdW-DF2's tests of this slab with Cl, CO and an adatom, a finer k-mesh than the energies' moved an energy of adsorption by up to 0.04 eV (2.3%), a wider cell (where the site was the same) by 0.009 eV (0.5%), and more held layers by 0.06 eV (3.7%), where the percentages are of those energies' mean size.", "method": "Plane-wave PAW DFT in our DFT code. rev-vdW-DF2 made the structures and vibrations, from starts that learned potentials proposed, and r²SCAN+rVV10, optB88-vdW and RPBE are single points on those structures. optB88-vdW is close kin to rev-vdW-DF2, so their agreement shows little, and RPBE has no dispersion, so it binds large fragments too weakly. A star marks what is adsorbed. Each fragment is alone in its cell on a clean face, where a film that grows is crowded and rough. Energies are electronic, with no zero-point energy unless they say so. The slab is Al32Rh32, with its lowest 32 atoms held, in a cell of 1.01 nm² by 25 Å, with a dipole correction. Its k-mesh is 2×2 shifted for structures and 3×3 for energies, which are extrapolated from a Gaussian smearing of 0.2 eV. Each energy had a search for lower electronic states. rev-vdW-DF2's also tested for a magnet, and the other methods have spin only where it found one. Wavenumbers are with the slab held still, so by the reduced mass the stretch of a bond to one of its atoms is too low, by up to about half where that atom is much the lighter. Reactants and products are each at their lowest found, and apart, from runs that aren't among those timed here. Free molecules and solids were relaxed in rev-vdW-DF2 too, in cells and meshes of their own, and each method has one cutoff for them and the slab. Atoms count as bonded within 1.22 times the sum of their covalent radii plus 0.1 Å, and hollows of different stacking aren't told apart.", "search": "The learned potential PET-MAD began 18 scans and 40 guesses with the bonds half made, and refined the lowest, which it also tried at 24 other places. Another learned potential climbed from 32 copies of the lowest tops. DFT tried 3 of the lowest paths, and a lower one may exist. Moves between sites and conformers are taken to be faster than the step. One calculator jumped between all these structures, which is the likely cause of any warning on its trajectory's energy.", "known_errors": ["Against 15 barriers of small molecules on Ru, Rh, Ir and NiAl, derived from measurements (three are those of functionals that match molecular beams, one of them RPBE), the mean absolute error was 0.41 eV (46% of the mean size) in rev-vdW-DF2, 0.50 (55%) in r²SCAN+rVV10, 0.35 (39%) in optB88-vdW and 0.16 (18%) in RPBE. On average rev-vdW-DF2 put the 7 from the gas 0.56 eV (77%) too low, the 5 splittings on the surface 0.29 eV (31%) too low and the 3 recombinations 0.28 eV (22%) too high. In rev-vdW-DF2, 29 differences between them of over 0.2 eV (0.87 on average) were 58% off, and 86% had the right sign. So rev-vdW-DF2 missed our pass mark (0.2 eV and 25%, with differences under 50% off and 85% right in sign). RPBE met it. Trends between faces are barely tested. No measured case had a halogen, a precursor or a large ligand, or was on Mo or a silicide.", "In all 26 whole reactions that were checked against tabulated enthalpies (of metal halides, carbonyls and RuO₄), all four methods put the way from the gaseous precursor to the film too far uphill, by a mean 1.6 to 1.9 eV a molecule (47% to 57% of the mean size). Their spread doesn't show this error, and how it's shared among the steps is unknown.", "A random 162 steps were searched again on PET-MAD alone, about three times as hard and from another seed. In rev-vdW-DF2 its top was over 0.1 eV lower (about 14% of a typical barrier) in 24, and that much higher in 11. Only 10 of the lower ones were converged saddles that lead to the products, and those were at most 0.5 eV lower.", "As a test of the program alone, VASP made r²SCAN+rVV10 single points on the same structures for 1099 steps of smaller fragments without spin. Its barriers differed from our DFT code's by a mean 0.004 eV (0.6% of their mean size), and by at most 0.03."], "outcome": "The top is a saddle that was converged on DFT's forces, with a negative curvature along its mode. DFT relaxations from its two sides gave the structures before and after it. Those could stop at 0.05 eV/Å, so either may be a shelf and no true minimum.", "top_above_the_reactants_eV": {"rev-vdW-DF2": 0.01, "r²SCAN+rVV10": -0.01, "optB88-vdW": 0.02, "RPBE": 0.0, "range": "0.03 eV, of values near zero (0.03 eV without RPBE)"}, "top_above_the_free_molecule_eV": {"rev-vdW-DF2": -3.5, "r²SCAN+rVV10": -3.87, "optB88-vdW": -3.4, "RPBE": -1.79, "range": "2.08 eV, 66% of their mean size (0.47 eV without RPBE)", "signs": "agree"}, "reaction_energy_eV": {"rev-vdW-DF2": -0.12, "r²SCAN+rVV10": -0.18, "optB88-vdW": -0.02, "RPBE": -0.03, "range": "0.16 eV, of values near zero (0.16 eV without RPBE)", "signs": "too near zero to tell"}, "rates": {"about": "By transition-state theory, at kT/h over the highest in free energy of the top and the two sides, with no tunnelling, diffusion or count of equivalent paths. Where two fragments meet, a constant is per site, and is to be multiplied by both coverages. The adsorbate's atoms vibrate harmonically on a rigid slab, with imaginary modes and those under 50 cm⁻¹ raised to that, which understates the entropy of what is loosely bound.", "°C": [200, 300, 400], "forward": {"rev-vdW-DF2_zero_point_change_to_the_top_eV": -0.01, "rev-vdW-DF2_prefactor_over_the_top_at_300_°C_per_s": "2.5e+12", "log10_rate_constant_per_s": {"rev-vdW-DF2": [12.4, 12.4, 12.4], "r²SCAN+rVV10": [12.6, 12.5, 12.5], "optB88-vdW": [12.3, 12.3, 12.3], "RPBE": [12.5, 12.5, 12.5], "range": [0.3, 0.2, 0.2], "range_without_RPBE": [0.3, 0.2, 0.2]}}, "backward": {"rev-vdW-DF2_zero_point_change_to_the_top_eV": -0.01, "rev-vdW-DF2_prefactor_over_the_top_at_300_°C_per_s": "6.2e+12", "log10_rate_constant_per_s": {"rev-vdW-DF2": [11.5, 11.8, 12.0], "r²SCAN+rVV10": [11.1, 11.4, 11.6], "optB88-vdW": [12.5, 12.6, 12.6], "RPBE": [12.5, 12.6, 12.6], "range": [1.4, 1.2, 1.0], "range_without_RPBE": [1.4, 1.2, 1.0]}}, "from_the_gas": {"about": "Of an ideal gas that is trapped at every collision, and then either leaves or takes this step, on 15 sites a nm².", "collisions_per_site_and_s_at_10_Pa": [4500.0, 4100.0, 3800.0], "log10_chance_per_collision": {"rev-vdW-DF2": [0.0, 0.0, 0.0], "r²SCAN+rVV10": [0.0, 0.0, 0.0], "optB88-vdW": [0.0, 0.0, 0.0], "RPBE": [0.0, 0.0, 0.0], "range": [0.0, 0.0, 0.0], "range_without_RPBE": [0.0, 0.0, 0.0]}}}, "in_rev-vdW-DF2": {"apart": {"Al(CH2CHCH2)I2*": "Al to 1 Al and 1 Rh; C to 1 Rh; I to 1 Al and 1 Rh; I to 1 Rh", "Al(CH2CHCH2)I*": "Al to 1 Al and 2 Rh; C to 1 Rh (×2); I to 1 Rh", "I*": "I to 1 Al and 2 Rh"}, "along_the_path": {"before": {"eV_against_the_top_on_the_structures_mesh": -0.02, "parting_Al1–I10_Å": 2.92, "bonded": "Al to 2 Al and 1 Rh; C to 1 Rh; I to 1 Rh (×2)"}, "top": {"eV_against_the_top_on_the_structures_mesh": 0.0, "parting_Al1–I10_Å": 3.17, "bonded": "Al to 1 Al and 1 Rh; C to 1 Rh; I to 1 Al and 1 Rh; I to 1 Rh"}, "after": {"eV_against_the_top_on_the_structures_mesh": -0.02, "parting_Al1–I10_Å": 3.73, "bonded": "Al to 1 Al and 1 Rh; C to 1 Rh; I to 1 Al and 2 Rh; I to 1 Rh"}}, "at_the_top": {"bonds_to_the_slab_Å": {"Al1–Rh(s)": [2.35], "Al1–Al(s)": [2.99], "C2–Rh(s)": [2.46], "I10–Rh(s)": [2.77], "I10–Al(s)": [2.93], "I11–Rh(s)": [2.86]}, "own_bonds_Å": {"C2–C5": 1.38, "Al1–C7": 2.03, "C5–C7": 1.46, "Al1–I10": 3.17, "Al1–I11": 2.7}, "bader_charge_e": 0.28, "bader_charges_e": {"Al1": 1.86, "C2": -0.12, "C5": -0.03, "C7": -0.58, "I10": -0.43, "I11": -0.55}, "work_function_eV": {"clean": 5.05, "with_it": 4.34}, "d_band_centre_of_the_bonded_atoms_when_clean_eV": -1.61, "largest_move_of_a_slab_atom_Å": 0.18, "wavenumbers_cm-1": "10i 36 45 63 74 76 94 101 106 138 161 228 304 331 409 536 658 703 826 921 961 990 993 1185 1258 1363 1416 1509 2943 2994 3007 3024 3081", "structure_Å": "Al1 0.00 0.00 2.08; C2 2.73 2.56 2.41; H3 3.07 3.59 2.30; H4 3.51 1.82 2.62; C5 1.46 2.33 2.90; H6 0.75 3.17 2.85; C7 0.96 1.10 3.49; H8 0.23 1.29 4.30; H9 1.76 0.43 3.85; I10 -2.89 1.28 2.35; I11 -1.03 -2.39 2.78; Al(s) -2.00 0.05 -0.15; Rh(s) 0.56 0.04 -0.20; Rh(s) 2.28 2.49 -0.01; Rh(s) -2.95 2.50 -0.13; Rh(s) -1.16 -2.39 -0.08"}}, "notes": ["No barrier was sought between the gas and its adsorbed state."], "run_times": ["a search for a fragment's poses with the learned potential PET-MAD (75 atoms): 587 s on 16 vCPUs (AMD EPYC).", "a search for a step's saddles with the learned potential PET-MAD (75 atoms): 766 s on 16 vCPUs (AMD EPYC).", "rev-vdW-DF2 search for a saddle and its ends in our DFT code, with the learned potential PET-MAD choosing the steps (75 atoms): 955 s on 16 vCPUs (Intel Xeon).", "rev-vdW-DF2 relaxation of a slab in our DFT code (64 atoms): 21 s on 16 vCPUs (AMD EPYC).", "rev-vdW-DF2 single point on a slab in our DFT code, with a search for lower electronic states, 3 runs (64 to 75 atoms): 12 to 153 s each on 16 vCPUs (AMD EPYC).", "r²SCAN+rVV10 single point on a slab in our DFT code, with a search for lower electronic states, 2 runs (64 to 75 atoms): 72 to 115 s each on 16 vCPUs (AMD EPYC).", "optB88-vdW single point on a slab in our DFT code, with a search for lower electronic states, 2 runs (64 to 75 atoms): 21 to 31 s each on 16 vCPUs (AMD EPYC).", "RPBE single point on a slab in our DFT code, with a search for lower electronic states, 2 runs (64 to 75 atoms): 18 to 26 s each on 16 vCPUs (AMD EPYC).", "searches for saddles and their ends with a learned potential, and not DFT (75 atoms): 9 s on one shared H100.", "rev-vdW-DF2 force constants of an adsorbate by finite differences in our DFT code, 2 runs (75 atoms): 270 to 2,584 s each on 16 vCPUs (AMD EPYC, Intel Xeon)."]}